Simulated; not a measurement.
{"formula": "BiOCl", "space_group": "P4/nmm", "property": "point defect", "of": {"defect": "N on O's site"}, "method": {"name": "DD-RSH-CAM supercell at one k-point, with the atoms held where r²SCAN+rVV10 left them after a search in PBEsol, and corrected for its size", "program": "VASP 6.6.1, with our DFT code for the band gap and the permittivities, and pydefect 0.10.1 for the correction", "known_error": "Four deep acceptors' levels were 0.4 to 1.2 eV deeper than measured."}, "notes": ["Charges from +3 to −1 were calculated, in a supercell of 48 atoms whose images lie 10.7 Å apart. There, at one mean-value k-point, away from Γ, VASP relaxed 21 defect structures with PBEsol, and then, with r²SCAN+rVV10, the best at each charge that the defect held. A relaxation stops, often at its first step in the second functional, once it is predicted to gain under 4 meV more in the first or 8 meV in the second, and that gain is counted. One that runs out of steps may have up to 50 meV left. The size correction (after Kumagai and Oba) uses a static permittivity of 12 to 59 by axis.", "VASP then ran DD-RSH-CAM on six of the defect's structures and on the perfect cell, with the atoms held. Those are the states that were stable in r²SCAN or might become so, and the hybrid hasn't tested any other charge. The valence-band top is the perfect cell's highest level, moved by r²SCAN's step from its k-point to the true top, and the gap of 4.1 eV is DD-RSH-CAM's by our DFT code. These values leave out spin–orbit coupling, which narrows the ground state's gap by 0.33 eV. DD-RSH-CAM's share of exact exchange falls from 100% at short range to 18% at long range, which is the inverse of the crystal's electronic permittivity, and is half way between at 0.4 Å.", "In our tests on nine oxides of Zn, Cd or main-group metals, DD-RSH-CAM's gap was always wider than the measured one, by 0.7 eV on average. So this gap may be too wide, and levels may lie nearer one edge or both than is given.", "The remaining notes are on the crystal's structure and ground state.", "Without spin–orbit coupling, a wide gap in r²SCAN+rVV10 of an oxide of Bi is typically within about 10% of the measured edge of absorption.", "With spin–orbit coupling a gap in r²SCAN+rVV10 is usually too narrow, so it needn't be nearer the real one than the gap without."], "caution": "Some of these results are doubtful; see the notes after them.", "values": {"host_band_gap_eV": 4.06, "stable_charges": null, "transition_levels": [{"charges": "+3/+2", "above_valence_band_eV": 1.39, "below_conduction_band_eV": 2.67}, {"charges": "+2/-1", "above_valence_band_eV": null, "below_conduction_band_eV": null}]}, "structure": {"origin_choice": 2, "cell": {"a": 3.887, "c": 7.377}, "sites": [["Bi", "2c", 0.25, 0.25, 0.17], ["O", "2a", 0.75, 0.25, 0], ["Cl", "2c", 0.25, 0.25, 0.6492]], "relaxed_in": "r²SCAN+rVV10", "starting_structure": "a measured one from the Crystallography Open Database"}, "ground_state": {"method": "r²SCAN+rVV10", "program": "our DFT code", "energy_above_hull_meV_per_atom": 0, "magnetic_order": "none"}, "notes_on_the_results": {"notes": ["The study in r²SCAN has these doubts. The closed shell at a charge of +1 came out unstable beside a stable open one, from whose structure it wasn't started. So a lower form or spin of it may have been missed, and its energy and levels aren't settled. The hybrid ran only on its structures, so a level beside a charge of +1 isn't settled here either.", "As the Fermi level rises through the gap, the defect's charge seems to go from +3 to +2, then −1. (+3/+2) lies 1.39 eV above the valence-band top and 2.67 eV below the conduction-band bottom. (+2/−1) isn't settled, and came out 1.69 eV above the valence-band top and 2.37 eV below the conduction-band bottom. It takes more than one electron at once (negative U), and there the charge +1 lies 0.52 eV higher and 0 lies 0.41 eV higher.", "Counting from the valence-band top, the study from r²SCAN+rVV10's energies, in HSE06's gap of 3.6 eV, has (+3/+2) at 1.05 eV; (+2/−1) at 1.14 eV. That puts (+3/+2) 2.53 eV and (+2/−1) 2.44 eV below HSE06's conduction-band bottom. Not all of that study's levels are settled.", "At a charge of −1, it has 4 Bi at 2.25 Å and 4 O at 2.78 Å, where O had 4 Bi at 2.31 Å and 4 O at 2.75 Å. At a charge of +2, with one unpaired electron and 68% of the atoms' spin on one N, it has 1 O at 1.36 Å and 2 Bi at 2.30 Å, where O had 4 Bi at 2.31 Å and 4 O at 2.75 Å (of which 2 Bi are now 3.64 Å away and 3 O are now 3.12 to 4.15 Å away), and lies 1.5 Å off the site. At a charge of +3, it has 1 O at 1.27 Å and 2 Bi at 2.41 Å, where O had 4 Bi at 2.31 Å and 4 O at 2.75 Å (of which 2 Bi are now 3.73 Å away and 3 O are now 3.18 to 4.25 Å away), and lies 1.6 Å off the site.", "At a charge of +3, DD-RSH-CAM leaves a force of 1.8 eV/Å, net of any in the perfect cell, on an atom, so that state might gain up to some tenths of an eV by relaxing.", "No charge more positive than +3 was calculated, though it may reach one, so a level may be missing. Only the nearest neighbours are listed, so longer bonds may be left out."]}, "run_times": {"this_property": ["Our DFT code, r²SCAN DFPT permittivity and Born charges with their ground state (6 atoms, 72 k-points, further k-points of its own for the field's response): 16 s on 4 vCPUs (AMD EPYC).", "Our DFT code, RPA@r²SCAN dielectric matrix at one q-point with its ground state (6 atoms, 4 k-points, 1,000 empty bands, 150 eV screening cutoff): 12 s on 16 vCPUs (Intel Xeon).", "Our DFT code, DD-RSH-CAM single point (6 atoms, 72 k-points): 33 s on 16 vCPUs (Intel Xeon).", "Our DFT code, DD-RSH-CAM's screened stand-in single point with band energies (6 atoms, 72 k-points, bands at 3 k-points): 30 s on 16 vCPUs (Intel Xeon).", "Our DFT code, r²SCAN single point, 2 runs (6 atoms): 3 s (72 k-points) and 6 s (384 k-points) on 4 vCPUs (AMD EPYC).", "Our DFT code, r²SCAN single point with band energies, 4 runs (6 atoms, 72 k-points): from 4 s (bands at 10 k-points) to 7 s (bands at 51 k-points) on 4 vCPUs (AMD EPYC), summing to 22 s.", "Our DFT code, HSE06 single point with band energies (6 atoms, 75 k-points, bands at 4 k-points): 16 s on 16 vCPUs (AMD EPYC).", "Our DFT code, r²SCAN single point with band energies (6 atoms, 216 k-points, bands at 4 k-points): 6 s on 4 vCPUs (AMD EPYC).", "Our DFT code, r²SCAN DFPT Γ-point phonons, permittivity and Born charges with their ground state (6 atoms, 72 k-points, further k-points of its own for the field's response): 26 s on 4 vCPUs (AMD EPYC).", "Our DFT code, r²SCAN DFPT Γ-point phonons with their ground state (6 atoms, 300 k-points): 18 s on 16 vCPUs (AMD EPYC).", "pydefect, finite-size charge corrections, 31 runs: 1 to 4 s each on 4 vCPUs (AMD EPYC), summing to 71 s.", "Its runs, timed or not, include those on the perfect crystal, and the semilocal search for the defect's structures."]}}